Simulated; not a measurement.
{"formula": "HgZnS2", "space_group": "Pmn2_1", "property": "point defect", "of": {"defect": "Li on Hg's site"}, "method": {"name": "r²SCAN supercell at one k-point, searched from several starting structures in PBEsol, corrected for its size, and set against HSE06's band edges", "program": "VASP 6.6.1, with our DFT code for the band edges and the permittivity, and pydefect 0.10.1 for the correction", "known_error": "Twenty-four acceptors' levels were 0.26 eV from measured ones on average, and mostly too deep; formation energies were 0.5 eV off for Schottky and Frenkel pairs, nearly all in halides, and a like calculation of neutral oxygen vacancies was 0.8 eV off."}, "notes": ["Charges from +1 to −1 were calculated, in a supercell of 48 atoms whose images lie 9.6 Å apart. There, at one mean-value k-point, away from Γ, VASP relaxed ten defect structures with PBEsol, and then, with r²SCAN, the best at each charge that the defect held. A relaxation stops, often at its first step in the second functional, once it is predicted to gain under 4 meV more in the first or 8 meV in the second, and that gain is counted. One that runs out of steps may have up to 50 meV left. The size correction (after Kumagai and Oba) uses a static permittivity of 12.1 to 14.9 by axis.", "Only the nearest neighbours are listed, so longer bonds may be left out."], "caution": "Some of these results are doubtful; see the notes after them.", "values": {"host_band_gap_eV": 1.49, "stable_charges": [0, -1], "transition_levels": [{"charges": "0/-1", "above_valence_band_eV": 0.03, "below_conduction_band_eV": 1.46, "kind": "shallow acceptor"}], "formation_energy_with_fermi_level_at_valence_band_top_eV": {"+1": 1.22, "0": 0.71, "-1": 0.74}, "formation_energy_with_fermi_level_in_mid_gap_eV": 0.0, "growth_for_these_energies": {"favours_the_defect": "most", "chemical_potentials_from_elements_at_0_K_eV": {"Li": -2.27, "Hg": -0.48}, "in_equilibrium_with": ["the phases into which the crystal would decompose, in its place", "elemental S", "solid HgS from the Materials Project", "solid Li₂S from the Materials Project"]}}, "structure": {"cell": {"a": 3.957, "b": 7.012, "c": 6.495}, "sites": [["Hg", "2a", 0, 0.1002, 0], ["Zn", "2a", 0, 0.4212, 0.4962], ["S", "2a", 0, 0.1066, 0.6062], ["S", "2a", 0, 0.4409, 0.1331]], "relaxed_in": "r²SCAN", "starting_structure": "a calculated one from the Alexandria database"}, "ground_state": {"method": "r²SCAN", "program": "our DFT code", "energy_above_hull_meV_per_atom": 39, "magnetic_order": "none"}, "notes_on_the_results": {"notes": ["Aligned by the mean electrostatic potential, HSE06's valence-band top lies 0.37 eV below r²SCAN's, and its conduction-band bottom 0.24 eV above r²SCAN's, whose gap is 0.89 eV with the supercell's settings. These values leave out spin–orbit coupling, which hardly changes the ground state's gap. Unless it is said below, a deep level stays put while those edges move, so its depth changes by that edge's shift.", "The level (0/−1) is shallow: no deeper state of its hole was found by a search that began in PBEsol, and a hydrogen-like model with a calculated band mass of 0.41 free-electron masses binds it by roughly 0.03 eV. No positive state was found to be stable in the gap (though the crossing (+1/−1) lies only 0.24 eV inside the valence band).", "At a charge of −1, it has 4 S at 2.42 to 2.47 Å, where Hg had 4 S at 2.55 Å.", "At a charge of +1 it or the atoms near it can rearrange, but the best such structure that was found misses being stable by 0.50 eV where it comes nearest: it has 4 S at 2.27 to 2.39 Å, where Hg had 4 S at 2.55 Å, and lies 0.5 Å off the site, and 2 S atoms have moved 0.9 to 1.2 Å off their sites, and two S have formed a bond of 2.11 Å.", "These energies put the crystal 39 meV per atom above its competing phases of other formulas, so it is taken as level with them, which narrows the chemical potentials' range or fixes them.", "With the Fermi level less than 0.75 eV below the conduction-band bottom its energy is below zero, so it would form until it had pushed the Fermi level back.", "The remaining notes are on the crystal's structure and ground state.", "Another structure of this formula, one built by analogy in space group P-4m2, lies 5 meV per atom below the crystal.", "Without spin–orbit coupling, a narrow gap in r²SCAN of a compound of Sb, Te, Hg or Tl can be too wide as well as too narrow."]}, "run_times": {"this_property": ["Our DFT code, r²SCAN single point (8 atoms, 54 k-points): 9 s on 4 vCPUs (Intel Xeon).", "Our DFT code, HSE06 single point (8 atoms, 108 k-points): 96 s on 16 vCPUs (Intel Xeon).", "Our DFT code, r²SCAN single point with band energies (8 atoms, 108 k-points, bands at 4 k-points): 12 s on 4 vCPUs (Intel Xeon).", "Our DFT code, r²SCAN DFPT Γ-point phonons, permittivity and Born charges with their ground state (8 atoms, 128 k-points, further k-points of its own for the field's response): 47 s on 16 vCPUs (Intel Xeon).", "pydefect, finite-size charge corrections, 9 runs: 2 to 4 s each on 4 vCPUs (Intel Xeon), summing to 22 s.", "Its runs, timed or not, include those on the perfect crystal, and any on an element, but not those behind its hull of competing phases."]}}